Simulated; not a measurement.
{"formula": "KMnCl3", "space_group": "Pnma", "property": "a calculation that gave no result", "of": {"calculation": "magnetocrystalline anisotropy", "settings": {"functional": "r2SCAN", "self-consistent": false}}, "method": {"name": "magnetocrystalline anisotropy, for the crystal as relaxed in r²SCAN+U (U = 1.7 eV on Mn)", "program": "dft"}, "notes": ["The remaining notes are on the crystal's structure and ground state.", "In our tests on five chlorides and bromides, the gap in r²SCAN with a U was up to 1.5 eV too narrow.", "r²SCAN+U can choose the wrong magnetic order, or give one to a crystal that really has none."], "caution": "The crystal's structure or ground state is in some doubt; see the notes after the results.", "structure": {"cell": {"a": 8.819, "b": 3.879, "c": 14.41}, "sites": [["K", "4c", 0.0654, 0.25, 0.1768], ["Mn", "4c", 0.3332, 0.25, 0.9457], ["Cl", "4c", 0.2173, 0.25, 0.7925], ["Cl", "4c", 0.328, 0.25, 0.5079], ["Cl", "4c", 0.4802, 0.25, 0.1002]], "relaxed_in": "r²SCAN+U (U = 1.7 eV on Mn)", "starting_structure": "a calculated one from the Materials Project"}, "ground_state": {"method": "r²SCAN+U", "program": "dft", "energy_above_hull_meV_per_atom": 0, "magnetic_order": "antiferromagnetic", "kind_of_order_is_decided_in_this_method": false}, "notes_on_the_results": {"notes": ["The anisotropy is not settled, since the spins' response to spin–orbit coupling comes out unstable. An unstable response may be the method's fault, or the calculated collinear order may be no minimum.", "The remaining notes are on the crystal's structure and ground state.", "The magnetic order is undecided, since the lowest states are too close to rank with confidence.", "The gap depends on the order: in r²SCAN+U and on the same k-points, another state, with a net moment of 5.0 μB per formula unit, has a gap that is 0.06 eV narrower."]}, "run_times": {"this_calculation": ["r²SCAN single point with force-theorem magnetic anisotropy, stopped by an error, 3 runs (20 atoms, 24 k-points, spin-polarised): 47 to 73 s each on 16 vCPUs (AMD EPYC), summing to 2.8 min."]}}